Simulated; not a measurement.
{"formula": "Sr2(NO3)(OH)3", "space_group": "P-62m", "property": "point defect", "of": {"defect": "interstitial Li"}, "method": {"name": "r²SCAN supercell at one k-point, searched from several starting structures in PBEsol, corrected for its size, and set against HSE06's band edges", "program": "VASP 6.6.1, with our DFT code for the band edges and the permittivity, and pydefect 0.10.1 for the correction"}, "notes": ["Charges from +1 to −3 were calculated, in a supercell of 72 atoms whose images lie 9.7 Å apart. There, at one mean-value k-point, away from Γ, VASP relaxed eleven defect structures with PBEsol, and then, with r²SCAN, the best at each charge that the defect held. A relaxation stops, often at its first step in the second functional, once it is predicted to gain under 4 meV more in the first or 8 meV in the second, and that gain is counted. One that runs out of steps may have up to 50 meV left. The size correction (after Kumagai and Oba) uses a static permittivity of 7.8 to 8.8 by axis.", "Only its likeliest places were calculated, so a lower one may have been missed. Only the nearest neighbours are listed, so longer bonds may be left out. HSE06 often makes so wide a gap too narrow, by a few tenths of an eV or, in the widest, by over 2 eV, so levels may lie further from one edge or both than is given, and one just inside the true gap may be missed. The edges' error also passes into the formation energies of charged states, and of those with a shallow or localised carrier.", "The remaining notes are on the crystal's structure and ground state.", "The gap in r²SCAN is typically 20 to 30% too narrow, by our tests."], "caution": "Some of these results are doubtful; see the notes after them.", "structure": {"cell": {"a": 6.596, "c": 3.555}, "sites": [["Sr", "2c", "1/3", "2/3", 0], ["N", "1a", 0, 0, 0], ["H", "3g", 0.3082, 0, 0.5], ["O", "3f", 0.8102, 0, 0], ["O", "3g", 0.4543, 0, 0.5]], "relaxed_in": "r²SCAN", "starting_structure": "a measured one from the Crystallography Open Database"}, "values": {"host_band_gap_eV": 4.74, "stable_charges": null, "transition_levels": [{"charges": "+1/0", "above_valence_band_eV": 2.81, "below_conduction_band_eV": 1.93}, {"charges": "0/-1", "above_valence_band_eV": null, "below_conduction_band_eV": null}], "formation_energy_with_fermi_level_at_valence_band_top_eV": {"+1": -1.16, "0": 1.65, "-1": null}, "formation_energy_with_fermi_level_in_mid_gap_eV": 1.22, "growth_for_these_energies": {"chemical_potentials_from_elements_at_0_K_eV": {"Li": -2.67}, "in_equilibrium_with": ["N₂ gas at 1000 K and 1 bar", "solid Sr(OH)₂ from the Materials Project", "solid Li₂O from the Materials Project", "solid SrO from the Materials Project"]}, "unpaired_electrons": {"+1": 0, "0": 1, "-1": 0}, "capture_of_a_carrier": {"charge_before": 0, "captures": "hole", "zero_phonon_line_eV": 2.81, "relaxation_energy_eV": 1.47, "mean_phonon_energy_meV": null, "huang_rhys_factor": null, "classical_barrier_to_nonradiative_capture_eV": null, "emission_peak_if_radiative_eV": 1.34, "emission_width_at_300_K_eV": 0.99}}, "ground_state": {"method": "r²SCAN", "program": "our DFT code", "energy_above_hull_meV_per_atom": 0, "magnetic_order": "none"}, "notes_on_the_results": {"notes": ["Aligned by the mean electrostatic potential, HSE06's valence-band top lies 0.85 eV below r²SCAN's, and its conduction-band bottom 0.59 eV above r²SCAN's, whose gap is 3.30 eV with the supercell's settings. Unless it is said below, a deep level stays put while those edges move, so its depth changes by that edge's shift.", "At a charge of +1, it has 4 O at 1.85 to 1.88 Å, 2 H at 2.06 Å and 1 N at 2.19 Å. At a charge of 0, with one unpaired electron and 46% of the atoms' spin on one N, it has 4 O at 1.81 to 2.02 Å and 1 H at 1.93 Å. At a charge of −3, it has 4 O at 1.79 to 2.04 Å and 2 H at 1.94 to 2.05 Å.", "At a charge of −1 it or the atoms near it can rearrange, but the best such structure that was found misses being stable by 0.39 eV where it comes nearest: it has 3 O at 1.89 Å, 2 N at 1.97 to 2.20 Å and 3 H at 2.07 to 2.16 Å.", "By these energies the crystal can't form from H₂, N₂ and O₂ at 1000 K and 1 bar (−0.71 eV for H, −1.03 eV for N and −1.10 eV for O), so the growth that needs the least of those gases is taken, whether or not it is the best. From its element at 0 K, whatever else that would form, it costs 2.67 eV less.", "At a charge of 0 the defect can capture a hole from the valence-band top, which frees 2.81 eV. The atoms then rearrange, by 8.5 amu^½ Å in mass-weighted distance, and give 1.47 eV to phonons, so the emission peaks at 1.34 eV. Of that relaxation, 0.46 eV is the correction for the cell's size, mostly for the ions' polarisation beyond it. The motion and its forces are only those within the cell. An atom moves by 1.5 Å or more, so that distance is too long if a like site lies nearer. By the forces that set off that motion, the phonons' mean energy is 118 meV, and so the Huang–Rhys factor is 12. That makes the band 0.98 eV wide at half its height in the cold, and 0.99 eV at 300 K. The two states' parabolas cross 0.31 eV up, which is the classical barrier to capture without light. Any error in HSE06's gap passes into these energies. One pair of parabolas doesn't describe so long a move, so the phonons' energy, the Huang–Rhys factor and the barrier can't be trusted. The hole is taken from its band's edge, though by this method it first traps itself in this crystal, by 0.91 eV, which would lower the zero-phonon line by as much. In our tests in GaN, this method's emission peaks were 0.15 to 0.9 eV too low.", "At a charge of −3 the defect has more electrons than its kind usually holds. The extra electrons may be trapped on the host's atoms beside it, and no run shows whether they would be lower if trapped far away.", "The closed shell at a charge of −1 came out unstable beside a stable open one, from whose structure it wasn't started. So a lower form or spin of it may have been missed, and its energy and levels aren't settled. A charge more negative than 0 would be unusual for this defect, and isn't counted. Whether a charge more negative than −1 is stable isn't known, since that turns on an energy that this method can't give.", "These numbers aren't settled, and are only for information. The charges that came out stable are +1, 0 and −3. With the Fermi level at the valence-band top, the formation energy came out at 6.12 eV at a charge of −1, 10.36 eV at −2 and 13.87 eV at −3. Counted from the valence-band top, the runs put the level (0/−3) at 4.07 eV.", "With the Fermi level less than 1.16 eV above the valence-band top its energy is below zero, so it would form until it had pushed the Fermi level back."], "on_the_method": {"known_error": "This sort of defect wasn't checked systematically, but donors' levels deeper than 0.1 eV were 0.4 eV from measured ones on average, and anion vacancies' 0.6 eV; formation energies were 0.5 eV off for Schottky and Frenkel pairs, nearly all in halides, and a like calculation of neutral oxygen vacancies was 0.8 eV off."}}, "run_times": {"this_property": ["Our DFT code, r²SCAN single point (12 atoms, 112 k-points): 6 s on 4 vCPUs (AMD EPYC).", "Our DFT code, HSE06 single point with band energies (12 atoms, 54 k-points, bands at 2 k-points): 23 s on 16 vCPUs (AMD EPYC).", "Our DFT code, r²SCAN single point with band energies (12 atoms, 200 k-points, bands at 4 k-points): 7 s on 4 vCPUs (AMD EPYC).", "Our DFT code, r²SCAN DFPT Γ-point phonons, permittivity and Born charges with their ground state (12 atoms, 112 k-points, further k-points of its own for the field's response): 17 s on 16 vCPUs (AMD EPYC).", "pydefect, finite-size charge corrections, 15 runs: 2 to 4 s each on 4 vCPUs, summing to 34 s.", "Its runs, timed or not, include those on the perfect crystal, and any on an element, but not those behind its hull of competing phases."]}}